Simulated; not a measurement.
{"material": "amorphous SiO₂/largely crystalline HfO₂ with an oxide layer of 50% Mo and 50% Ti", "family": "dipole layers between amorphous silica and largely crystalline hafnia", "design": {"dopant": "Mo", "codopant": "Ti", "share": 50}, "added_cations_1e14_per_cm2": {"Mo": 3.63, "Ti": 3.63}, "method": "Learned potentials made this structure. NEP89 quenched the two films, and PET-MAD relaxed them, and then, with every mass set to 25 u, melted the middle of the stack at 5000 K, held it at 3200 K for 4.5 ps, cooled it to 1400 K in 9 ps and then to 100 K, and relaxed it. r²SCAN at 500 eV (PAW, Γ point, dipole correction) then relaxed it for up to 12 steps, towards 0.12 eV/Å. Atoms tagged 0 stayed where the potentials put them, and those tagged 2 moved as one body. The undoped stacks' and crystalline oxides' values were calculated beforehand in the DFT code, with the same PAW files. A threshold shift is the vacuum step of a blank, which is the same stack with a layer of HfO₂, less this stack's.", "check_against_measurements": "This method missed its check: for six elements, differences between mean shifts were 0.32 V off, where 0.25 was allowed and predicting no change gives 0.44. That supports a large change's direction, and not its size. The other quantities are unchecked. No measured shift was compared for Mo. Measured with Ti alone, in other stacks: about +0.25 V for 1 nm of its oxide (Maeng et al., Applied Physics Letters 96, 082905, 2010).", "limits": "There is no silicon channel, gate metal or fixed charge, and the layer was put at the interface by hand. The potentials have no explicit long-range electrostatics. PET-MAD's energies favour large dipoles more than r²SCAN's do, so it probably exaggerates differences between layers. The slab's free faces can set its gap. The melt's height is fixed by an assumed volume for each oxide, which the added thickness mostly repeats.", "note": "This is one small glass. Its step scatters from glass to glass by 0.6 to 1.2 V, depending on the layer, so only the mean of many is a prediction. A state's shares are as the DFT code divides it among the atoms, and another division would give other shares.", "zero_of_the_shifts": "The blank only adds HfO₂ to HfO₂, which should shift nothing, yet its vacuum step lies 0.26 ± 0.05 V from that of the stack with no layer, for an unknown cause. So the zero of these shifts is unsure by about that much, and those from the blank were mostly more negative than the measured ones.", "threshold_shift_of_all_cells_V": {"mean": -0.268, "standard_error": 0.067, "cells": 127, "mean_from_the_stack_with_no_layer": -0.002}, "r2SCAN": {"vacuum_step_hafnia_less_silica_eV": -1.449, "slab_gap_eV": 2.04, "highest_filled_state_shares": {"O": 0.93, "Si": 0.0, "Hf": 0.06, "Mo": 0.0, "Ti": 0.0}, "lowest_empty_state_shares": {"O": 0.37, "Si": 0.01, "Hf": 0.02, "Mo": 0.59, "Ti": 0.01}, "threshold_shift_V": 0.219, "largest_force_left_eV_per_angstrom": 0.284, "dopants": {"Mo": {"effective_coordination_number": 4.29, "oxygen_bond_angstrom": 1.802, "share_of_its_oxygens_on_Si": 0.11, "share_of_its_oxygens_on_Hf": 0.33}, "Ti": {"effective_coordination_number": 4.16, "oxygen_bond_angstrom": 1.856, "share_of_its_oxygens_on_Si": 0.21, "share_of_its_oxygens_on_Hf": 0.29}}, "Si_O_Si_bridges": 43, "oxygens_on_one_Si": 10, "O_O_bonds": 0}, "structure_from_the_learned_potentials": {"cell_angstrom": [10.5, 10.5, 30.0], "elements": "O Si O O Si Si O O O O O Si O Si O Si O O Si O O O O Si Si O Si O Si O Si O O O Si Si O O Si O O O Si O Si O Si Si Si O O O Si Si O O O Si O O O O O O O Si O O O O O O O O O Hf Hf O O O O O O O O Hf O O O O O O O Hf O O O O O O Hf Hf O O O O Hf O Hf Hf O O O Hf Hf O O O O Hf O O O Hf O Hf O O O Hf Hf Hf O Hf O Hf O Hf Hf Hf Hf O O Hf O O O Mo O O O O O O O Mo Ti O O O O Ti O O O Mo Mo O O Ti O Ti", "tags": "1000001100100110001011011011110010101011100100010011000011100010000010102122111222221221122212122111122111111221111212211121222222222211112211111111111111111111111111111111", "positions_angstrom": [[8.39, 9.335, 9.702], [5.124, 1.172, 6.298], [5.323, 3.706, 8.636], [8.865, 1.651, 6.001], [7.66, 2.62, 6.52], [10.136, 1.412, 6.972], [5.665, 1.032, 12.717], [3.923, 0.593, 10.52], [8.237, 4.099, 6.268], [4.528, 6.225, 8.642], [8.338, 7.287, 14.494], [8.641, 9.618, 8.128], [7.549, 8.554, 5.277], [9.668, 1.859, 17.924], [2.688, 2.718, 12.045], [0.167, 6.698, 8.662], [8.772, 8.165, 7.426], [3.753, 8.69, 9.104], [2.963, 10.086, 9.544], [9.89, 0.076, 7.85], [9.556, 4.27, 10.191], [9.14, 1.317, 16.532], [0.75, 8.021, 7.866], [8.002, 6.733, 13.004], [9.18, 1.327, 11.958], [2.434, 0.303, 8.162], [7.201, 8.654, 10.589], [7.748, 7.857, 11.872], [2.112, 3.766, 10.962], [3.263, 4.356, 10.011], [5.025, 7.752, 8.687], [9.002, 6.321, 5.458], [1.626, 7.444, 15.446], [10.246, 2.674, 8.0], [7.222, 0.916, 13.254], [6.013, 2.256, 8.833], [8.212, 0.016, 12.25], [3.163, 4.462, 7.239], [10.122, 2.855, 9.622], [1.146, 4.936, 11.566], [6.206, 1.811, 10.345], [3.552, 1.296, 5.918], [1.809, 5.321, 6.937], [0.201, 1.203, 12.466], [9.44, 5.14, 6.486], [1.423, 5.681, 8.49], [2.34, 0.419, 6.552], [10.159, 5.455, 11.146], [8.935, 7.883, 5.818], [7.305, 10.165, 7.404], [1.766, 10.103, 10.638], [8.181, 2.24, 12.952], [4.047, 4.688, 8.631], [1.264, 8.144, 6.317], [5.156, 1.198, 7.936], [0.493, 4.634, 6.216], [6.328, 7.666, 9.645], [5.421, 0.652, 11.15], [9.235, 1.724, 10.381], [9.471, 5.82, 7.964], [0.996, 1.225, 6.147], [10.416, 8.448, 5.414], [9.196, 5.778, 12.412], [2.024, 6.709, 6.07], [6.22, 2.295, 5.808], [6.49, 9.203, 6.356], [7.465, 2.416, 8.124], [5.609, 8.139, 7.211], [10.298, 6.818, 10.229], [2.268, 9.375, 6.03], [1.169, 2.712, 10.11], [5.518, 10.246, 5.621], [4.408, 4.984, 24.673], [5.656, 8.405, 21.058], [6.893, 10.233, 22.906], [8.368, 3.234, 24.292], [1.675, 8.507, 19.343], [8.427, 8.292, 20.584], [2.534, 1.475, 16.436], [1.643, 3.23, 22.907], [4.411, 8.482, 24.67], [6.89, 3.235, 22.91], [9.615, 3.242, 22.705], [4.411, 1.483, 24.67], [3.128, 5.201, 20.074], [5.778, 4.984, 23.2], [4.368, 10.236, 22.713], [8.476, 2.485, 18.825], [5.558, 10.119, 19.214], [1.643, 6.73, 22.909], [1.968, 1.478, 24.72], [9.663, 1.486, 24.659], [0.816, 6.724, 19.244], [0.53, 4.981, 23.192], [4.868, 2.374, 15.408], [7.222, 8.485, 24.721], [1.968, 4.978, 24.722], [7.968, 1.472, 21.009], [0.093, 1.584, 21.08], [5.142, 1.489, 20.975], [4.254, 10.008, 20.679], [0.533, 8.48, 23.19], [4.364, 6.736, 22.714], [0.418, 8.956, 20.811], [8.181, 5.026, 20.998], [7.11, 0.304, 14.717], [1.864, 1.24, 18.286], [6.376, 1.339, 17.336], [9.42, 6.412, 20.339], [0.533, 1.48, 23.189], [7.224, 1.483, 24.72], [2.624, 0.044, 19.721], [6.784, 8.647, 17.119], [9.464, 10.461, 20.576], [9.192, 3.376, 20.666], [1.968, 8.482, 24.72], [3.164, 8.194, 20.602], [6.892, 6.733, 22.91], [1.646, 10.231, 22.904], [7.688, 10.448, 16.533], [9.691, 6.005, 16.324], [1.797, 9.473, 17.497], [9.661, 4.986, 24.666], [6.958, 8.493, 19.261], [9.663, 8.482, 24.661], [8.369, 6.732, 24.294], [4.363, 3.239, 22.715], [9.616, 6.734, 22.705], [7.221, 4.983, 24.723], [3.114, 3.229, 24.299], [8.369, 10.232, 24.29], [5.78, 1.483, 23.199], [9.619, 10.234, 22.705], [3.115, 10.23, 24.296], [10.439, 0.559, 18.701], [4.246, 3.409, 20.495], [5.519, 3.042, 18.92], [4.483, 6.607, 20.59], [3.115, 6.73, 24.299], [5.781, 8.484, 23.198], [6.69, 1.361, 19.452], [8.032, 10.292, 18.905], [9.767, 4.701, 19.075], [1.272, 4.61, 19.128], [1.002, 4.801, 14.49], [0.498, 2.805, 17.938], [9.106, 8.9, 16.343], [4.8, 6.284, 13.798], [3.484, 7.541, 17.818], [1.817, 5.081, 17.172], [6.04, 9.706, 10.954], [4.036, 4.783, 13.841], [2.7, 0.531, 13.54], [8.442, 7.084, 18.342], [6.568, 5.958, 13.241], [0.922, 5.812, 15.82], [5.062, 6.471, 17.17], [4.051, 7.203, 12.596], [5.691, 6.81, 18.947], [2.597, 2.826, 19.399], [0.418, 4.802, 21.108], [1.942, 1.003, 11.961], [4.37, 7.124, 15.458], [5.457, 4.918, 21.115], [7.108, 3.712, 16.285], [8.274, 7.313, 16.482], [5.678, 3.086, 16.847], [4.689, 4.701, 17.107], [6.725, 6.296, 16.347], [3.57, 0.959, 15.087], [3.984, 9.837, 15.727], [2.911, 8.498, 16.391]]}, "structure_after_r2SCAN": {"cell_angstrom": [10.5, 10.5, 30.0], "elements": "O Si O O Si Si O O O O O Si O Si O Si O O Si O O O O Si Si O Si O Si O Si O O O Si Si O O Si O O O Si O Si O Si Si Si O O O Si Si O O O Si O O O O O O O Si O O O O O O O O O Hf Hf O O O O O O O O Hf O O O O O O O Hf O O O O O O Hf Hf O O O O Hf O Hf Hf O O O Hf Hf O O O O Hf O O O Hf O Hf O O O Hf Hf Hf O Hf O Hf O Hf Hf Hf Hf O O Hf O O O Mo O O O O O O O Mo Ti O O O O Ti O O O Mo Mo O O Ti O Ti", "tags": "1000001100100110001011011011110010101011100100010011000011100010000010102122111222221221122212122111122111111221111212211121222222222211112211111111111111111111111111111111", "positions_angstrom": [[8.428, 9.313, 9.692], [5.124, 1.172, 6.298], [5.323, 3.706, 8.636], [8.865, 1.651, 6.001], [7.66, 2.62, 6.52], [10.136, 1.412, 6.972], [5.704, 0.912, 12.721], [3.928, 0.555, 10.516], [8.237, 4.099, 6.268], [4.528, 6.225, 8.642], [8.476, 7.206, 14.342], [8.641, 9.618, 8.128], [7.549, 8.554, 5.277], [10.071, 1.592, 17.604], [2.735, 2.635, 12.025], [0.167, 6.698, 8.662], [8.772, 8.165, 7.426], [3.753, 8.69, 9.104], [2.959, 10.071, 9.53], [9.89, 0.076, 7.85], [9.618, 4.256, 10.146], [9.506, 1.04, 16.228], [0.75, 8.021, 7.866], [8.097, 6.643, 12.882], [9.244, 1.267, 11.947], [2.434, 0.303, 8.162], [7.232, 8.628, 10.552], [7.799, 7.801, 11.804], [2.172, 3.708, 10.964], [3.292, 4.328, 10.008], [5.025, 7.752, 8.687], [9.002, 6.321, 5.458], [2.008, 7.135, 15.073], [10.246, 2.674, 8.0], [7.295, 0.772, 13.205], [6.013, 2.256, 8.833], [8.278, -0.06, 12.147], [3.163, 4.462, 7.239], [10.174, 2.83, 9.618], [1.217, 4.898, 11.533], [6.185, 1.817, 10.355], [3.552, 1.296, 5.918], [1.809, 5.321, 6.937], [0.256, 1.139, 12.479], [9.44, 5.14, 6.486], [1.423, 5.681, 8.49], [2.34, 0.419, 6.552], [10.248, 5.418, 11.097], [8.935, 7.883, 5.818], [7.305, 10.165, 7.404], [1.762, 10.066, 10.617], [8.227, 2.122, 12.975], [4.047, 4.688, 8.631], [1.264, 8.144, 6.317], [5.156, 1.198, 7.936], [0.493, 4.634, 6.216], [6.34, 7.646, 9.626], [5.429, 0.619, 11.128], [9.281, 1.717, 10.39], [9.471, 5.82, 7.964], [0.996, 1.225, 6.147], [10.416, 8.448, 5.414], [9.302, 5.698, 12.367], [2.024, 6.709, 6.07], [6.22, 2.295, 5.808], [6.49, 9.203, 6.356], [7.465, 2.416, 8.124], [5.609, 8.139, 7.211], [10.339, 6.812, 10.232], [2.268, 9.375, 6.03], [1.218, 2.676, 10.095], [5.518, 10.246, 5.621], [4.823, 4.702, 24.371], [6.052, 8.124, 20.769], [7.307, 9.951, 22.604], [8.782, 2.952, 23.991], [2.095, 8.237, 18.982], [8.832, 8.039, 20.326], [3.131, 1.259, 16.227], [2.057, 2.948, 22.605], [4.825, 8.2, 24.368], [7.304, 2.952, 22.608], [10.029, 2.96, 22.403], [4.825, 1.201, 24.368], [3.531, 4.928, 19.761], [6.192, 4.702, 22.898], [4.782, 9.953, 22.411], [8.891, 2.2, 18.533], [5.966, 9.844, 18.941], [2.057, 6.448, 22.607], [2.383, 1.196, 24.418], [10.077, 1.203, 24.357], [1.215, 6.46, 18.932], [0.944, 4.699, 22.89], [5.342, 2.188, 15.102], [7.637, 8.202, 24.419], [2.382, 4.696, 24.42], [8.372, 1.19, 20.72], [0.514, 1.304, 20.77], [5.536, 1.216, 20.682], [4.644, 9.727, 20.379], [0.947, 8.197, 22.888], [4.778, 6.454, 22.413], [0.841, 8.684, 20.469], [8.6, 4.752, 20.708], [7.244, 0.009, 14.593], [2.278, 0.995, 17.986], [6.76, 1.092, 17.078], [9.838, 6.138, 20.051], [0.947, 1.198, 22.887], [7.638, 1.2, 24.418], [3.044, -0.244, 19.371], [7.141, 8.372, 16.883], [9.886, 10.18, 20.262], [9.607, 3.1, 20.368], [2.383, 8.199, 24.419], [3.563, 7.92, 20.271], [7.306, 6.451, 22.609], [2.06, 9.949, 22.602], [8.067, 10.167, 16.33], [10.041, 5.777, 16.0], [2.148, 9.239, 17.128], [10.076, 4.704, 24.364], [7.348, 8.209, 19.02], [10.077, 8.2, 24.359], [8.783, 6.45, 23.992], [4.777, 2.957, 22.413], [10.03, 6.452, 22.403], [7.635, 4.701, 24.421], [3.528, 2.947, 23.997], [8.783, 9.95, 23.989], [6.194, 1.201, 22.897], [10.033, 9.952, 22.403], [3.529, 9.947, 23.994], [10.837, 0.294, 18.386], [4.641, 3.136, 20.212], [5.916, 2.789, 18.649], [4.861, 6.324, 20.309], [3.529, 6.447, 23.997], [6.195, 8.202, 22.896], [7.082, 1.095, 19.182], [8.419, 10.01, 18.613], [10.189, 4.409, 18.778], [1.683, 4.345, 18.814], [1.317, 4.444, 14.241], [0.908, 2.53, 17.58], [9.496, 8.636, 16.187], [4.94, 6.298, 13.397], [3.804, 7.329, 17.499], [2.202, 4.844, 16.858], [6.088, 9.707, 10.879], [3.936, 4.982, 13.071], [2.871, 0.363, 13.428], [8.819, 6.77, 18.132], [6.701, 5.791, 13.044], [1.271, 5.531, 15.511], [5.41, 6.215, 16.892], [4.473, 7.584, 12.395], [6.028, 6.569, 18.658], [2.991, 2.557, 19.112], [0.832, 4.531, 20.805], [1.992, 0.926, 11.951], [4.697, 6.849, 15.175], [5.853, 4.641, 20.813], [7.545, 3.497, 16.1], [8.624, 7.063, 16.283], [6.096, 2.849, 16.59], [5.068, 4.444, 16.834], [7.088, 6.02, 16.179], [4.031, 0.723, 14.787], [4.361, 9.56, 15.357], [3.24, 8.262, 16.042]]}, "run_times": ["melt and quench of 2 cells with the learned potential PET-MAD, 64 runs (172 atoms): 2,129 to 6,232 s each on 4 vCPUs (AMD EPYC, Intel Xeon).", "r²SCAN relaxation, 128 runs (172 atoms): 163 to 1,168 s each on 16 vCPUs (AMD EPYC, Intel Xeon).", "HSE06 single point, 4 runs (172 atoms): 788 to 1,011 s each on 16 vCPUs (AMD EPYC)."]}